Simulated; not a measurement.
{"material": "P6/mmm YSi₂(10-11) on P6/mmm VB₂(10-11)", "family": "joints between two conductors", "design": {"substrate": "VB2", "film": "YSi2 P6/mmm", "fit": 1}, "method": "One abrupt interface between two stoichiometric slabs in vacuum, at 0 K, with the film strained to the substrate. Each crystal was relaxed beforehand in r²SCAN+rVV10 in VASP. The learned potential PET-MAD ranked its faces and endings, and with D3 chose the arrangement, and but for a ferromagnet set the film's thinning and inner displacements and each slab's far face, which DFT holds as they are. r²SCAN+rVV10 in our DFT code (PAW, 480 eV, dipole correction) relaxed up to 6 Å on each side of the interface, and the same atoms of each slab alone, for up to three pairs of endings. The values are those of the pair with the highest work of separation less what its two cuts cost in the potential.", "check_against_measurements": {"summary": "The works were compared with published values for 30 pairs. The 6 pairs of solid elements, whose values rest on estimated surface energies, were 0.27 J/m² off (root mean square), but the 24 of a metal on a carbide, nitride or boride, mostly measured as liquid drops and then raised by 28% (the median by which the solid metals' calculated surface energies exceed their liquids' measured surface tensions), were 1.3 J/m² too high on average, and their differences hardly beat predicting none (1.15 against 1.26 J/m²). The work functions of 41 faces, nearly all of elements, were 0.31 eV off, and 0.11 eV too low on average. Works between other compounds, and the distance, are unchecked. About a fifth of the library was added after this comparison: most of its magnets, ordered alloys and semimetals, every crystal of over 24 atoms, and those with Pr, Nd or a noble gas.", "properties": {"work of separation": {"bar": "missed, with an error in a change of 1.18 J/m², against a bar of 0.45 and 1.44 for predicting no change", "least_change_taken_as_resolved": "1.45 J/m²"}, "contact potential": {"bar": "missed, with an error in a change of 0.41 eV, against a bar of 0.30 and 0.82 for predicting no change", "least_change_taken_as_resolved": "0.45 eV"}}}, "warnings": ["Nothing tests whether the two crystals would react, or whether this interface could be grown. Other faces, endings or oxygen contents can give very different values."], "substrate": {"formula": "VB2", "space_group": "P6/mmm", "lattice_lengths_A": [2.986, 2.986, 3.008], "face": "(10-11)", "cells_in_the_ending": 1, "outer_planes_before_relaxing": "B, V at 0.3 Å, B at 0.7 Å, B at 2.0 Å", "bare_work_function_eV": 4.73}, "film": {"formula": "YSi2", "space_group": "P6/mmm", "lattice_lengths_A": [4.067, 4.067, 3.975], "face": "(10-11)", "cells_in_the_ending": 1, "outer_planes_before_relaxing": "Si, Y at 0.4 Å, Si at 0.9 Å, Si at 2.6 Å", "bare_work_function_eV": 4.17}, "fit": "4 cells of YSi₂(10-11) on 7 of VB₂(10-11), with [1-210] along [10-1-2], in 82.9 Å² and 186 atoms; the film is strained by −1.6% and −2.5% in the plane and +2.5% along its normal", "values": {"work_of_separation_J_per_m2": 2.05, "shortest_distance_across_A": 2.08, "contact_potential_eV": -0.56}, "standard_errors": {}, "definitions": {"work_of_separation_J_per_m2": "The energy to part the interface into two relaxed slabs, with the film still strained.", "shortest_distance_across_A": "The shortest distance between an atom of the substrate and one of the film.", "contact_potential_eV": "The film's work function less the substrate's, on the bare faces that join."}, "search": ["the learned potential PET-MAD, with D3's dispersion, relaxed 32 placings, and has a work of separation of 2.26 J/m² for this one", "VB₂ ends, before relaxing and in one cell of its face, in B, V at 0.3 Å, B at 0.7 Å, B at 2.0 Å", "YSi₂ ends, before relaxing and in one cell of its face, in Si, Y at 0.4 Å, Si at 0.9 Å, Si at 2.6 Å"], "other_endings": [], "bonding": "shortest distance across 2.08 Å (Si–B, the film's atom first); contacts within 1.17 times their covalent radii and 0.7 Å of both atoms' shortest: Si–B 8.4 per nm² at 2.08–2.27 Å, Si–V 8.4 per nm² at 2.42–2.76 Å, Y–B 6.0 per nm² at 2.63–2.91 Å, Y–V 3.6 per nm² at 3.10–3.30 Å", "structure": {"cell_A": [[0.0, 7.933, 0.0], [-10.45, -3.967, 0.0], [0.0, 0.0, 38.4]], "symbols": "B V B B V B B V B B V B B V B B V B B V B B V B B V B B V B B V B B V B B V B B V B B V B B V B B V B B V B B V B B V B B V B B V B B V B B V B B V B B V B B V B B V B B V B B V B B V B B V B B V B B V B B V B B V B B V B B V B B V B B V B B V B B V B Si Y Si Si Y Si Si Y Si Si Y Si Si Y Si Si Y Si Si Y Si Si Y Si Si Y Si Si Y Si Si Y Si Si Y Si Si Y Si Si Y Si Si Y Si Si Y Si Si Y Si Si Y Si Si Y Si Si Y Si", "substrate_atoms": 126, "positions_from_the_learned_potential_A": [[-8.96, 1.21, 7.21], [-8.96, 3.56, 7.63], [-7.46, 1.85, 7.63], [-7.46, 2.91, 9.13], [-8.96, 1.21, 9.5], [-8.96, 3.47, 9.79], [-7.46, 0.62, 11.1], [-7.46, 2.88, 11.43], [-8.96, 1.17, 11.75], [-8.96, 2.3, 13.06], [-7.46, 0.6, 13.36], [-7.46, 2.86, 13.7], [-8.96, 0.01, 14.99], [-8.96, 2.27, 15.3], [-7.45, 0.59, 15.64], [-7.46, 1.65, 17.08], [-8.91, -0.04, 17.15], [-8.96, 2.23, 17.56], [-5.97, 1.21, 7.21], [-5.97, 3.56, 7.63], [-4.48, 1.85, 7.63], [-4.48, 2.91, 9.13], [-5.97, 1.21, 9.5], [-5.97, 3.47, 9.79], [-4.48, 0.62, 11.1], [-4.48, 2.88, 11.43], [-5.97, 1.17, 11.75], [-5.97, 2.3, 13.06], [-4.47, 0.59, 13.37], [-4.48, 2.85, 13.7], [-5.97, 0.01, 14.98], [-5.97, 2.29, 15.31], [-4.47, 0.56, 15.64], [-4.49, 1.71, 16.93], [-5.95, -0.03, 17.14], [-5.98, 2.27, 17.66], [-7.46, -2.75, 7.21], [-7.46, -0.4, 7.63], [-5.97, -2.12, 7.63], [-5.97, -1.06, 9.13], [-7.46, -2.76, 9.5], [-7.46, -0.5, 9.79], [-5.97, 4.59, 11.1], [-5.97, -1.09, 11.43], [-7.46, -2.79, 11.75], [-7.46, -1.67, 13.06], [-5.97, 4.56, 13.37], [-5.97, -1.11, 13.69], [-7.47, 3.98, 15.0], [-7.46, -1.69, 15.3], [-5.98, 4.55, 15.66], [-6.0, 5.64, 17.06], [-7.5, 3.93, 17.18], [-7.46, -1.68, 17.59], [-2.98, 1.21, 7.21], [-2.99, 3.56, 7.63], [-1.49, 1.85, 7.63], [-1.49, 2.91, 9.13], [-2.98, 1.21, 9.5], [-2.99, 3.47, 9.79], [-1.49, 0.62, 11.1], [-1.49, 2.88, 11.43], [-2.99, 1.17, 11.75], [-2.99, 2.3, 13.06], [-1.49, 0.6, 13.38], [-1.49, 2.85, 13.71], [-2.98, 0.01, 15.02], [-2.98, 2.28, 15.34], [-1.5, 0.58, 15.69], [-1.48, 1.66, 17.13], [-3.0, -0.02, 17.24], [-3.0, 2.25, 17.69], [-4.48, 5.18, 7.21], [-4.48, -0.4, 7.63], [-2.99, 5.82, 7.63], [-2.99, -1.06, 9.13], [-4.48, 5.17, 9.5], [-4.48, -0.5, 9.79], [-2.99, 4.59, 11.1], [-2.99, -1.09, 11.43], [-4.48, 5.14, 11.75], [-4.48, -1.67, 13.06], [-2.98, 4.56, 13.37], [-2.98, -1.11, 13.7], [-4.48, 3.98, 15.0], [-4.48, -1.7, 15.31], [-2.99, 4.54, 15.68], [-3.0, 5.66, 17.04], [-4.5, 3.95, 17.2], [-4.51, -1.7, 17.67], [-10.45, -2.75, 7.21], [-0.0, 3.56, 7.63], [-8.96, -2.12, 7.63], [-8.96, -1.06, 9.13], [-10.45, -2.76, 9.5], [-10.45, -0.5, 9.79], [-8.96, -3.34, 11.1], [-8.96, -1.09, 11.43], [-10.45, -2.79, 11.75], [-0.0, 2.3, 13.06], [-8.96, -3.37, 13.37], [-8.96, -1.11, 13.7], [-0.01, 0.01, 15.01], [-0.0, 2.28, 15.34], [-8.96, -3.4, 15.66], [-8.94, -2.3, 17.04], [-0.0, 7.87, 17.2], [-10.4, -1.72, 17.67], [-1.49, 5.18, 7.21], [-1.49, -0.4, 7.63], [-10.45, 1.85, 7.63], [-10.45, 2.91, 9.13], [-1.49, 5.17, 9.5], [-1.49, -0.5, 9.79], [-0.0, 4.59, 11.1], [-0.0, 6.84, 11.43], [-1.49, 5.14, 11.75], [-1.49, 6.26, 13.06], [-0.0, 4.56, 13.37], [-0.0, 6.82, 13.7], [-1.5, 3.97, 15.02], [-1.49, 6.24, 15.31], [-0.0, 4.53, 15.67], [-0.0, 5.6, 17.08], [-1.51, 3.94, 17.24], [-1.5, 6.24, 17.51], [-4.7, -0.38, 31.19], [-2.61, 1.61, 30.42], [-5.62, 1.6, 30.34], [-1.71, -0.37, 28.36], [-4.76, -0.37, 27.95], [-2.54, 1.61, 27.48], [-4.12, 1.61, 25.74], [-1.9, -0.37, 25.28], [-4.9, -0.37, 24.81], [-6.48, -0.38, 23.1], [-4.21, 1.58, 22.59], [-1.95, -0.37, 22.16], [-3.47, -0.36, 20.36], [-1.15, 5.69, 19.99], [-4.53, 1.44, 19.02], [-9.92, -2.36, 31.19], [-7.83, -0.38, 30.42], [-0.4, 3.59, 30.34], [-6.93, -2.36, 28.36], [-9.99, -2.36, 27.95], [-7.77, -0.37, 27.48], [-9.35, -0.37, 25.74], [-7.12, -2.35, 25.28], [-10.12, -2.35, 24.81], [-1.27, 1.68, 23.06], [-9.51, -0.34, 22.6], [-7.28, -2.37, 22.24], [-8.77, -2.35, 20.51], [-6.32, 3.55, 20.1], [-9.72, -0.48, 19.36], [-4.7, 3.59, 31.19], [-2.61, 5.57, 30.42], [-5.62, 5.57, 30.34], [-1.71, 3.59, 28.36], [-4.76, 3.59, 27.95], [-2.54, 5.58, 27.48], [-4.12, 5.58, 25.74], [-1.9, 3.6, 25.28], [-4.9, 3.6, 24.81], [-6.41, 3.59, 23.07], [-4.22, 5.6, 22.62], [-2.15, 3.58, 21.9], [-3.15, 3.5, 19.42], [-1.22, 1.48, 19.88], [-4.32, 5.5, 19.58], [-9.92, 1.61, 31.19], [-7.83, 3.59, 30.42], [-0.4, 7.55, 30.34], [-6.93, 1.61, 28.36], [-9.99, 1.61, 27.95], [-7.77, 3.59, 27.48], [-9.35, 3.6, 25.74], [-7.12, 1.61, 25.28], [-10.12, 1.61, 24.81], [-1.28, 5.51, 23.08], [-9.45, 3.57, 22.64], [-7.21, 1.61, 22.17], [-8.71, 1.56, 20.41], [-6.57, -0.47, 20.03], [-9.11, 3.6, 19.25]], "relaxed_positions_A": [[-8.96, 1.21, 7.21], [-8.96, 3.56, 7.63], [-7.46, 1.85, 7.63], [-7.46, 2.91, 9.13], [-8.96, 1.21, 9.5], [-8.96, 3.47, 9.79], [-7.46, 0.62, 11.1], [-7.46, 2.88, 11.43], [-8.96, 1.17, 11.75], [-8.96, 2.3, 13.06], [-7.46, 0.6, 13.37], [-7.47, 2.86, 13.71], [-8.96, 0.02, 15.01], [-8.96, 2.28, 15.33], [-7.45, 0.59, 15.68], [-7.45, 1.66, 17.11], [-8.92, -0.03, 17.2], [-8.96, 2.24, 17.57], [-5.97, 1.21, 7.21], [-5.97, 3.56, 7.63], [-4.48, 1.85, 7.63], [-4.48, 2.91, 9.13], [-5.97, 1.21, 9.5], [-5.97, 3.47, 9.79], [-4.48, 0.62, 11.1], [-4.48, 2.88, 11.43], [-5.97, 1.17, 11.75], [-5.97, 2.3, 13.06], [-4.48, 0.6, 13.38], [-4.48, 2.86, 13.72], [-5.97, 0.02, 15.01], [-5.96, 2.3, 15.34], [-4.47, 0.57, 15.66], [-4.49, 1.72, 16.96], [-5.94, -0.02, 17.18], [-5.97, 2.29, 17.67], [-7.46, -2.75, 7.21], [-7.46, -0.4, 7.63], [-5.97, -2.12, 7.63], [-5.97, -1.06, 9.13], [-7.46, -2.76, 9.5], [-7.46, -0.5, 9.79], [-5.97, 4.59, 11.1], [-5.97, -1.09, 11.43], [-7.46, -2.79, 11.75], [-7.46, -1.67, 13.06], [-5.97, 4.57, 13.37], [-5.97, -1.11, 13.71], [-7.47, 3.98, 15.02], [-7.46, -1.68, 15.33], [-5.98, 4.56, 15.68], [-6.0, 5.65, 17.08], [-7.5, 3.94, 17.21], [-7.46, -1.68, 17.63], [-2.98, 1.21, 7.21], [-2.99, 3.56, 7.63], [-1.49, 1.85, 7.63], [-1.49, 2.91, 9.13], [-2.98, 1.21, 9.5], [-2.99, 3.47, 9.79], [-1.49, 0.62, 11.1], [-1.49, 2.88, 11.43], [-2.99, 1.17, 11.75], [-2.99, 2.3, 13.06], [-1.49, 0.6, 13.38], [-1.49, 2.86, 13.72], [-2.98, 0.02, 15.03], [-2.98, 2.29, 15.36], [-1.5, 0.59, 15.71], [-1.47, 1.66, 17.14], [-3.0, -0.01, 17.24], [-2.99, 2.24, 17.7], [-4.48, 5.18, 7.21], [-4.48, -0.4, 7.63], [-2.99, 5.82, 7.63], [-2.99, -1.06, 9.13], [-4.48, 5.17, 9.5], [-4.48, -0.5, 9.79], [-2.99, 4.59, 11.1], [-2.99, -1.09, 11.43], [-4.48, 5.14, 11.75], [-4.48, -1.67, 13.06], [-2.98, 4.56, 13.38], [-2.99, -1.11, 13.72], [-4.48, 3.99, 15.02], [-4.47, -1.69, 15.33], [-2.99, 4.55, 15.7], [-3.0, 5.68, 17.06], [-4.51, 3.97, 17.21], [-4.5, -1.71, 17.69], [-10.45, -2.75, 7.21], [-0.0, 3.56, 7.63], [-8.96, -2.12, 7.63], [-8.96, -1.06, 9.13], [-10.45, -2.76, 9.5], [-10.45, -0.5, 9.79], [-8.96, -3.34, 11.1], [-8.96, -1.09, 11.43], [-10.45, -2.79, 11.75], [0.0, 2.3, 13.06], [-8.96, -3.37, 13.38], [-8.96, -1.11, 13.72], [-0.0, 0.02, 15.03], [-0.0, 2.29, 15.37], [-8.96, -3.39, 15.68], [-8.93, -2.3, 17.08], [0.01, 7.88, 17.23], [-10.42, -1.71, 17.69], [-1.49, 5.18, 7.21], [-1.49, -0.4, 7.63], [-10.45, 1.85, 7.63], [-10.45, 2.91, 9.13], [-1.49, 5.17, 9.5], [-1.49, -0.5, 9.79], [-0.0, 4.59, 11.1], [0.0, 6.84, 11.43], [-1.49, 5.14, 11.75], [-1.49, 6.26, 13.06], [-0.0, 4.56, 13.38], [-0.0, 6.83, 13.72], [-1.49, 3.98, 15.04], [-1.49, 6.25, 15.34], [-0.0, 4.54, 15.7], [-0.01, 5.61, 17.11], [-1.52, 3.94, 17.25], [-1.51, 6.25, 17.57], [-4.74, -0.44, 31.36], [-2.64, 1.55, 30.59], [-5.66, 1.54, 30.51], [-1.74, -0.44, 28.53], [-4.8, -0.43, 28.12], [-2.58, 1.55, 27.64], [-4.16, 1.55, 25.91], [-1.94, -0.43, 25.45], [-4.94, -0.43, 24.98], [-6.54, -0.45, 23.23], [-4.26, 1.48, 22.85], [-2.01, -0.45, 22.22], [-3.54, -0.44, 20.45], [-1.23, 5.59, 20.1], [-4.56, 1.33, 19.07], [-9.96, -2.42, 31.36], [-7.87, -0.44, 30.59], [-0.43, 3.53, 30.51], [-6.97, -2.42, 28.53], [-10.02, -2.42, 28.12], [-7.8, -0.43, 27.64], [-9.38, -0.43, 25.91], [-7.16, -2.41, 25.45], [-10.16, -2.41, 24.98], [-1.31, 1.63, 23.17], [-9.53, -0.43, 22.78], [-7.28, -2.45, 22.31], [-8.82, -2.42, 20.61], [-6.35, 3.47, 20.21], [-9.75, -0.53, 19.42], [-4.74, 3.53, 31.36], [-2.64, 5.51, 30.59], [-5.66, 5.51, 30.51], [-1.74, 3.53, 28.53], [-4.8, 3.53, 28.12], [-2.58, 5.52, 27.64], [-4.16, 5.52, 25.91], [-1.94, 3.54, 25.45], [-4.94, 3.54, 24.98], [-6.47, 3.51, 23.24], [-4.26, 5.52, 22.84], [-2.33, 3.49, 21.87], [-3.16, 3.49, 19.39], [-1.26, 1.42, 19.93], [-4.41, 5.44, 19.61], [-9.96, 1.54, 31.36], [-7.87, 3.53, 30.59], [-0.43, 7.49, 30.51], [-6.97, 1.55, 28.53], [-10.02, 1.55, 28.12], [-7.8, 3.53, 27.64], [-9.38, 3.54, 25.91], [-7.16, 1.55, 25.45], [-10.16, 1.55, 24.98], [-1.3, 5.41, 23.19], [-9.48, 3.52, 22.83], [-7.27, 1.54, 22.25], [-8.78, 1.51, 20.5], [-6.65, -0.51, 20.16], [-9.12, 3.54, 19.29]], "largest_force_eV_per_A": 0.047}, "run_times": ["structure search with the learned potential PET-MAD and D3 (186 atoms): 282 s on 16 vCPUs (AMD EPYC).", "r²SCAN+rVV10 relaxation of a slab in our DFT code, 3 runs (60 to 186 atoms): 36 to 334 s each on 16 vCPUs (AMD EPYC, Intel Xeon).", "r²SCAN+rVV10 single point of a slab in our DFT code, 3 runs (60 to 186 atoms): 35 to 232 s each on 16 vCPUs (AMD EPYC, Intel Xeon)."]}